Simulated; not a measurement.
{"material": "amorphous Zr₀.₇Sr₀.₃O₁.₇ on 4H-SiC", "family": "amorphous insulators on GaN and silicon carbide", "design": {"channel": "4H-SiC", "host": "Zr", "guest": "Sr", "share": 0.3, "nitrogen": 0}, "what": "one cell of amorphous Zr₀.₇Sr₀.₃O₁.₇", "formula": "Sr11Zr26O63", "method": "Quenched from the melt with the learned potential PET-MAD, which also gave the vibrations, and relaxed with its cell in r²SCAN (our DFT code). The gap with vibrations is from one snapshot, so its difference from the gap at rest is noisy. A gap is at Γ. It passes over one filled level for every 20 anions, and up to as many empty ones that are spread over fewer than ten atoms. The optical permittivity is from r²SCAN in VASP.", "check_against_measurements": {"summary": "Barriers for holes were compared with 18 photoemission values from three groups, mostly of simple oxides on GaN. A change of insulator within one group's values was 0.63 eV off, against 1.03 eV for predicting no change, but among the metal oxides alone it was hardly better than predicting no change. Barriers for electrons failed the same check (1.6 eV off, no better than no change), and oxynitrides, the interface's own dipole and the other properties are unchecked.", "properties": {"barrier for holes": {"bar": "missed, with an error in a change of 0.63 eV, where 0.5 was allowed and predicting no change gives 1.03", "least_change_taken_as_resolved": "0.65 eV"}}, "failed": {"barrier for electrons": "an error in a change of 1.63 eV, against a bar of 0.50 and 1.60 for predicting no change"}}, "known_limit": "Against 12 measured cases on GaN and SiC, ten of this method's conduction edges were within about 0.8 eV, as often high as low. MgO's was about 3 eV too low, and that of an oxide of Al and Ti 1.5 eV too high. So a change in the barrier for electrons between insulators was no better than predicting none.", "caveats": ["By our own rule, a cell is partly crystallised if its cations' strongest Bragg peak is over half a perfect crystal's. Glassy ones have 0.15 to 0.4 of it, and some lie between.", "The hybrid's gaps of these glasses can miss those of real films by about 2 eV either way. Silica's is 9.9 eV against a measured 8.9 (Afanas'ev and Stesmans, 2000), and MgO's barriers on GaN are 2.3 eV for holes and 0.1 for electrons, against a measured 1.2 and 2.8 (Supardan and colleagues, 2019)."], "quench_ps": 13.8, "partly_crystallised": false, "density_g_cm3": 5.08, "optical_permittivity_zz": 4.122, "gap_ev": {"r2scan": 4.278, "hse06": 5.348, "dielectric_dependent_pbe0": 6.039, "dielectric_dependent_pbe0_with_vibrations": 5.673}, "cations": {"Sr": {"anions_around": 6.909, "median_bond_angstrom": 2.579}, "Zr": {"anions_around": 6.269, "median_bond_angstrom": 2.113}}, "largest_force_left_ev_angstrom": 0.049, "structure_from_learned_potential": {"lattice_angstrom": [[11.281, 0.0, 0.0], [0.0, 11.281, 0.0], [0.0, 0.0, 11.281]], "sites_fractional": [["O", 0.1616, 0.7712, 0.9105], ["Zr", 0.1012, 0.248, 0.9213], ["O", 0.0579, 0.5817, 0.7489], ["O", 0.3209, 0.5553, 0.8669], ["Zr", 0.9335, 0.4723, 0.8495], ["Zr", 0.3898, 0.11, 0.0306], ["O", 0.6419, 0.7069, 0.9387], ["Zr", 0.9627, 0.3313, 0.5989], ["O", 0.7265, 0.9157, 0.0743], ["O", 0.757, 0.1404, 0.041], ["Sr", 0.0935, 0.0681, 0.2054], ["O", 0.4707, 0.7316, 0.2097], ["O", 0.4277, 0.9619, 0.6199], ["O", 0.9192, 0.172, 0.6783], ["O", 0.4679, 0.7338, 0.7166], ["Sr", 0.1134, 0.6151, 0.0705], ["Sr", 0.8717, 0.8243, 0.2147], ["Zr", 0.8508, 0.1836, 0.3848], ["O", 0.8926, 0.3467, 0.2815], ["Zr", 0.8519, 0.9967, 0.9664], ["O", 0.2632, 0.4853, 0.1527], ["O", 0.0562, 0.2709, 0.1123], ["Zr", 0.1004, 0.7444, 0.3921], ["Sr", 0.1299, 0.3625, 0.3002], ["O", 0.6959, 0.693, 0.1715], ["O", 0.9101, 0.6021, 0.9807], ["O", 0.6949, 0.2214, 0.2577], ["O", 0.6456, 0.1928, 0.6896], ["O", 0.8821, 0.0947, 0.2313], ["Zr", 0.6097, 0.7137, 0.353], ["Zr", 0.2062, 0.4767, 0.7494], ["O", 0.702, 0.1217, 0.478], ["Sr", 0.6669, 0.6087, 0.7092], ["O", 0.9086, 0.3137, 0.9323], ["O", 0.2372, 0.8161, 0.7065], ["O", 0.0197, 0.4627, 0.4831], ["O", 0.5556, 0.4384, 0.6206], ["O", 0.429, 0.8193, 0.954], ["O", 0.4629, 0.6147, 0.4281], ["Zr", 0.8957, 0.5214, 0.3715], ["Zr", 0.3983, 0.4748, 0.5363], ["Sr", 0.0802, 0.0268, 0.603], ["Sr", 0.3895, 0.4116, 0.0138], ["O", 0.0679, 0.8725, 0.2908], ["O", 0.7958, 0.3318, 0.4921], ["O", 0.6895, 0.7072, 0.508], ["Zr", 0.835, 0.809, 0.5464], ["O", 0.5035, 0.0613, 0.319], ["Zr", 0.877, 0.2649, 0.1146], ["Zr", 0.6441, 0.4009, 0.2499], ["O", 0.5113, 0.981, 0.1077], ["O", 0.0349, 0.8014, 0.5648], ["O", 0.1745, 0.0897, 0.8172], ["O", 0.7489, 0.408, 0.0985], ["O", 0.8864, 0.9848, 0.5246], ["O", 0.9807, 0.8903, 0.0397], ["O", 0.4577, 0.2317, 0.1489], ["Zr", 0.7424, 0.5811, 0.0224], ["Sr", 0.6906, 0.2675, 0.8797], ["O", 0.7558, 0.0118, 0.8211], ["O", 0.8587, 0.734, 0.7032], ["O", 0.9951, 0.9206, 0.7984], ["Sr", 0.5619, 0.9193, 0.7966], ["O", 0.8585, 0.4384, 0.6937], ["O", 0.0111, 0.5789, 0.2574], ["Zr", 0.1218, 0.9524, 0.9288], ["O", 0.0113, 0.2077, 0.4556], ["Sr", 0.337, 0.8928, 0.2681], ["Zr", 0.0436, 0.7602, 0.7354], ["O", 0.2767, 0.2423, 0.9646], ["O", 0.322, 0.4215, 0.3818], ["O", 0.5153, 0.492, 0.171], ["O", 0.7126, 0.5356, 0.3411], ["O", 0.1143, 0.4386, 0.921], ["Zr", 0.3673, 0.7884, 0.5687], ["O", 0.4822, 0.1151, 0.8856], ["O", 0.2367, 0.6876, 0.2831], ["Zr", 0.3333, 0.7303, 0.8389], ["O", 0.2386, 0.8446, 0.4614], ["Zr", 0.4155, 0.2193, 0.3331], ["O", 0.4858, 0.8409, 0.432], ["O", 0.7288, 0.4844, 0.8763], ["O", 0.2464, 0.9996, 0.0627], ["O", 0.2549, 0.1647, 0.3158], ["O", 0.0858, 0.3316, 0.735], ["Zr", 0.3675, 0.5687, 0.2647], ["Zr", 0.5516, 0.0002, 0.4893], ["Zr", 0.6249, 0.2929, 0.5429], ["Zr", 0.7801, 0.0703, 0.6519], ["O", 0.5377, 0.3566, 0.3912], ["Sr", 0.3634, 0.1604, 0.7127], ["O", 0.3158, 0.3662, 0.6596], ["O", 0.9032, 0.7085, 0.4063], ["O", 0.6814, 0.9033, 0.3132], ["O", 0.6754, 0.922, 0.6049], ["O", 0.2888, 0.5962, 0.6123], ["Zr", 0.5707, 0.8026, 0.0743], ["O", 0.4696, 0.1779, 0.5133], ["Zr", 0.6557, 0.0482, 0.1991], ["O", 0.0033, 0.1002, 0.9772]]}, "structure_after_r2scan": {"lattice_angstrom": [[11.267, 0.083, 0.201], [0.083, 11.067, 0.073], [0.201, 0.073, 11.392]], "sites_fractional": [["O", 0.1507, 0.7508, 0.8907], ["Zr", 0.1018, 0.247, 0.9157], ["O", 0.0469, 0.5785, 0.7222], ["O", 0.3249, 0.547, 0.8605], ["Zr", 0.9264, 0.4601, 0.831], ["Zr", 0.3956, 0.1103, 0.0361], ["O", 0.6583, 0.7095, 0.9498], ["Zr", 0.9626, 0.3435, 0.5807], ["O", 0.7386, 0.9088, 0.0802], ["O", 0.7681, 0.1334, 0.0425], ["Sr", 0.0972, 0.0506, 0.1807], ["O", 0.4585, 0.736, 0.2214], ["O", 0.4492, 0.9754, 0.6302], ["O", 0.9148, 0.1797, 0.6618], ["O", 0.4704, 0.7342, 0.7242], ["Sr", 0.094, 0.6214, 0.0567], ["Sr", 0.8844, 0.8253, 0.2254], ["Zr", 0.8608, 0.1759, 0.3842], ["O", 0.906, 0.342, 0.276], ["Zr", 0.8673, 0.9855, 0.9636], ["O", 0.2457, 0.5097, 0.1605], ["O", 0.0592, 0.2656, 0.1049], ["Zr", 0.1039, 0.7584, 0.4333], ["Sr", 0.1333, 0.3438, 0.2953], ["O", 0.6873, 0.69, 0.1795], ["O", 0.9201, 0.6276, 0.9245], ["O", 0.708, 0.2215, 0.2477], ["O", 0.6444, 0.1984, 0.6864], ["O", 0.8876, 0.0809, 0.2348], ["Zr", 0.6067, 0.7078, 0.3584], ["Zr", 0.1991, 0.4859, 0.7478], ["O", 0.705, 0.1237, 0.4758], ["Sr", 0.6582, 0.5956, 0.715], ["O", 0.9107, 0.3055, 0.9302], ["O", 0.2714, 0.8763, 0.7545], ["O", 0.0171, 0.4677, 0.4512], ["O", 0.5415, 0.4364, 0.6168], ["O", 0.4325, 0.7937, 0.9709], ["O", 0.4732, 0.5965, 0.4178], ["Zr", 0.8852, 0.5218, 0.3422], ["Zr", 0.3888, 0.4789, 0.5348], ["Sr", 0.0799, 0.028, 0.6066], ["Sr", 0.371, 0.4163, 0.0204], ["O", 0.0889, 0.8698, 0.3035], ["O", 0.7996, 0.3327, 0.4828], ["O", 0.6956, 0.6984, 0.5051], ["Zr", 0.8309, 0.8073, 0.5483], ["O", 0.5114, 0.0613, 0.3188], ["Zr", 0.8781, 0.2627, 0.1134], ["Zr", 0.6343, 0.3987, 0.2362], ["O", 0.5193, 0.9803, 0.1082], ["O", 0.0182, 0.7954, 0.6], ["O", 0.1702, 0.1048, 0.8009], ["O", 0.7579, 0.4129, 0.0999], ["O", 0.8881, 0.9843, 0.5167], ["O", 0.9942, 0.8749, 0.0396], ["O", 0.464, 0.2373, 0.1508], ["Zr", 0.7708, 0.5922, 0.029], ["Sr", 0.6888, 0.2537, 0.8841], ["O", 0.76, 0.0215, 0.8245], ["O", 0.8207, 0.7435, 0.7164], ["O", 0.9862, 0.9252, 0.8078], ["Sr", 0.5737, 0.913, 0.8054], ["O", 0.8458, 0.443, 0.6794], ["O", 0.9175, 0.5927, 0.1814], ["Zr", 0.142, 0.9484, 0.9012], ["O", 0.0198, 0.2082, 0.4496], ["Sr", 0.332, 0.9027, 0.2956], ["Zr", 0.9883, 0.7436, 0.773], ["O", 0.2789, 0.2376, 0.9628], ["O", 0.3235, 0.4075, 0.3803], ["O", 0.5028, 0.4913, 0.1661], ["O", 0.7063, 0.5257, 0.3378], ["O", 0.1125, 0.4423, 0.9142], ["Zr", 0.3645, 0.8194, 0.5979], ["O", 0.4928, 0.1178, 0.893], ["O", 0.2371, 0.6721, 0.353], ["Zr", 0.3375, 0.7267, 0.8507], ["O", 0.2273, 0.8781, 0.5005], ["Zr", 0.4146, 0.2181, 0.3352], ["O", 0.4789, 0.8379, 0.4481], ["O", 0.7431, 0.4843, 0.8871], ["O", 0.2553, 0.9898, 0.0364], ["O", 0.2644, 0.1441, 0.2927], ["O", 0.0663, 0.3432, 0.7302], ["Zr", 0.3629, 0.5721, 0.2697], ["Zr", 0.5615, 0.0005, 0.4857], ["Zr", 0.6267, 0.2966, 0.5348], ["Zr", 0.7797, 0.0739, 0.6529], ["O", 0.5446, 0.3474, 0.3839], ["Sr", 0.3737, 0.1668, 0.7198], ["O", 0.2979, 0.3682, 0.652], ["O", 0.9211, 0.7048, 0.4079], ["O", 0.6828, 0.9003, 0.3233], ["O", 0.6811, 0.9213, 0.6059], ["O", 0.29, 0.6126, 0.619], ["Zr", 0.5722, 0.798, 0.0846], ["O", 0.4677, 0.1775, 0.5103], ["Zr", 0.6667, 0.0451, 0.1975], ["O", 0.0159, 0.0897, 0.9741]]}, "run_times": ["r²SCAN and HSE06 on the channel's crystal in our DFT code (8 atoms): 8 s on 16 vCPUs (Intel Xeon).", "melt, quench and vibrations of the glass with PET-MAD, 6 runs (100 atoms): 2,258 to 2,387 s each on 4 vCPUs (AMD EPYC).", "r²SCAN relaxation of the glass in our DFT code, 6 runs (100 atoms): 114 to 453 s each on 16 vCPUs (AMD EPYC, Intel Xeon).", "levels of the glass in our DFT code, once with HSE06 and twice with dielectric-dependent PBE0, 6 runs (100 atoms): 224 to 895 s each on 16 vCPUs (AMD EPYC, Intel Xeon).", "melt and quench of the insulator on the channel with PET-MAD, 10 runs (272 atoms): 865 to 20,184 s each on 16 vCPUs (AMD EPYC, Intel Xeon).", "r²SCAN relaxation of the stack in our DFT code, 10 runs (368 atoms): 160 to 778 s each on 16 vCPUs (AMD EPYC, Intel Xeon)."]}